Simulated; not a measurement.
{"title": "On bare Cu₂O(111), HfCl₄ converts the oxide: one Cu atom leaves with Cl ligands, and the rest of the reagent stays", "sort": "conversion", "process": "A model of a step in thermal atomic layer etching. Materials and reagents are varied systematically, so this pair needn't be a known or workable etch.", "surface": "bare Cu₂O(111). The reacting atom is one of the top Cu atoms, chosen for its low coordination. It starts with 1 O as neighbours.", "notation": "Each energy is that of its equation's right side less the left, so it's negative where energy is released. What isn't in square brackets is a gas.", "series": [{"series": "On oxides, HfCl₄ converts the oxide: a metal atom leaves with Cl ligands, and the rest of the reagent stays", "what_changes": "the surface", "here": "bare Cu₂O(111)"}, {"series": "On bare Cu₂O(111), a reagent converts the oxide: one Cu atom leaves with Cl ligands, and the rest of the reagent stays", "what_changes": "the reagent", "here": "HfCl₄"}, {"series": "On bare Cu₂O(111), MCl₄ converts the oxide: one Cu atom leaves with Cl ligands, and the rest of the reagent stays", "what_changes": "the central atom M", "here": "Hf"}], "method": {"slab": "The slab was cut from the bulk crystal, with 4 trilayers, of which the lowest 2 are held. Its back is bare and relaxed. A search with a learned potential then led to a lower form of its top, which DFT confirmed and relaxed. For this record DFT relaxed all but the 48 held atoms of the slab's 96 (Cu₆₄O₃₂), in a periodic cell of 11.96 by 11.96 Å at 120° (1.24 nm²) that is 27.5 Å high.", "dft": "Plane-wave PAW DFT in our DFT code, with a cutoff of 570 eV (around which the plane waves fade out), the Γ point alone, Gaussian smearing of 0.02 eV and a dipole correction. Each gas is one molecule in a box, at the same cutoff. Structures were converged on r²SCAN+rVV10's own forces, to 0.03 eV/Å unless a doubt says otherwise, by our optimiser, in which a learned potential only chooses the next point. Each energy is then a single point with a search for lower electronic states, magnetic ones included. The values in HSE06-D3(BJ), rev-vdW-DF2 and RPBE are such single points on r²SCAN+rVV10's structures, and not those methods' own minima or saddles. RPBE has no dispersion term, so can put a state that dispersion binds, as it does a large adsorbed molecule, far too high.", "search": "Each changed surface was searched with the potential PET-MAD-S 1.6, learned from r²SCAN without spin, with D3(BJ) added, in 432 relaxations from random starts, short hot dynamics, ligands placed anew and hops of anions. Only forms in which every ligand is whole and bonded to some metal atom or the new centre, and no other metal atom has moved by over 1.6 Å, were counted. Those counts include a deeper search, from new starts and with more moves of anions, for the surface with 1 Hf in place of its Cu atom, and 3 Cl adsorbed. Molecules' shapes and spins were searched with the learned potential OrbMol-v2. DFT relaxed the lowest one or few of each, and its own lowest is given. A lower form may exist."}, "known_errors": ["This sort of step hasn't been checked against measurements on surfaces.", "A search with twice the effort and another seed led DFT to a form of one of the changed surfaces over 0.1 eV lower in 11 of 46 repeated cases (by up to 1.33 eV). Those repeats were made without any deeper search. On halides, slabs with 1.5 to 2.1 times the atoms changed 12 cases' energies by 0.076 eV on average (2.1% of their mean size), and by at most 0.22. VASP, on the same structures and where it found the same total moments, changed 26 cases' energies by 0.035 eV on average (1.3% of their mean size), and by at most 0.18. A finer k-mesh changed 24 cases' energies by 0.007 eV on average (0.2% of their mean size), and by at most 0.08.", "With two or more ligands on the atom, one search alone can miss a far lower form. ", "Molecules and crystals passed our check of the changes between like cases, against measured or tabulated enthalpies, which include the vibrations that these energies lack. r²SCAN+rVV10's mean errors, with their shares of the enthalpies' mean size, were 0.17 eV (5%) for 19 sublimations of halides, 0.10 eV (9%) for 13 gaseous dimers and adducts, 0.31 eV (33%) for 9 gas reactions that each exchange two to four F for Cl (half of it from InF₃ alone) and 0.33 eV (35%) for 4 reactions that form gaseous acetylacetonates. In the first two groups its values mostly lie above the enthalpies. On r²SCAN+rVV10's structures the four shares were 4, 8, 50 and 52% in HSE06-D3(BJ); 11, 10, 39 and 46% in rev-vdW-DF2; 43, 42, 41 and 53% in RPBE; 4, 5, 35 and 24% in ωB97M-V.", "Energies are electronic ones, extrapolated to no smearing, with no zero-point, thermal or entropy terms and no spin–orbit coupling. They hold for this slab and coverage, and the slab's size wasn't varied for this case.", "These are differences between minima. No barrier was calculated, nor any decomposition of the ligands, and each gas is the one written molecule, though some would condense or form larger ones.", "A conversion counts from the free reagent and the bare surface, so it includes the binding of all that stays. The merely adsorbed reagent may lie far lower, so a negative value doesn't show that the oxide is etched."], "doubts": ["This is the stoichiometric face, whose singly bonded Cu atoms move easily. A face without them may be more stable, and wasn't tried."], "values": [{"quantity": "energy of the conversion", "definition": "[the starting surface] + HfCl₄ → [the surface with 1 Hf in place of its Cu atom, and 3 Cl adsorbed] + CuCl", "eV": {"r²SCAN+rVV10": -1.41, "HSE06-D3(BJ)": -2.11, "rev-vdW-DF2": -1.14, "RPBE": -0.24}, "agreement": "The 3 methods with dispersion agree on the sign, and span 0.97 eV, or 69% of r²SCAN+rVV10's value. RPBE, without dispersion, has the same sign as r²SCAN+rVV10."}], "notes": ["In the search for the surface with 1 Hf in place of its Cu atom, and 3 Cl adsorbed, the learned potential met a form 0.53 eV below its own lowest, in which the surface rebuilt itself, and which DFT didn't calculate. That form was passed over, so the state may be metastable.", "In the converted surface, 1 of the surface's own O has changed site. That state's energy includes this, on which the methods can differ much."], "states": {"about": "All of these are r²SCAN+rVV10's, unless a key names another method. An atom's number is its place in the cell, and a bonded neighbour is any atom within about 1.3 times the sum of the covalent radii. A slab's gap and edges are those of the whole thin slab at its k-points, surface states and underside included, so they aren't the material's own. Where a molecule has no bound empty level, its LUMO is a state of its box. The dipole is the whole cell's, and is positive where its positive end is on top. Numbers differ from state to state. Positions are those of the reacting atom, its ligands and their bonded neighbours, or of the atoms around a vacancy, with the vacuum along +z.", "each": [{"state": "the starting surface", "formula": "Cu₆₄O₃₂", "bonded_neighbours_Å": {"Cu80": "O72 1.89, Cu81 2.40, Cu87 2.43, Cu61 2.48, Cu90 2.52"}, "bonds_that_tie_it_to_the_surface_Å": {"Cu80": [1.89]}, "bader_charges_e": {"Cu80": 0.33}, "gap_eV": {"r²SCAN+rVV10": 0.86, "HSE06-D3(BJ)": 2.01}, "band_edges_from_the_vacuum_eV": {"r²SCAN+rVV10": {"highest_filled": -5.03, "lowest_empty": -4.17}, "HSE06-D3(BJ)": {"highest_filled": -5.62, "lowest_empty": -3.61}}, "dipole_e_Å": 0.13, "positions_Å": "Cu61 1.25 4.76 11.30; O72 2.68 5.70 12.08; Cu80 2.26 4.59 13.55; Cu81 1.13 2.50 13.93; Cu87 3.98 2.90 13.88; Cu90 -0.21 4.98 13.88"}, {"state": "HfCl₄", "formula": "HfCl₄", "bonded_neighbours_Å": {"Hf1": "Cl5 2.30, Cl4 2.30, Cl2 2.30, Cl3 2.30"}, "bader_charges_e": {"Hf1": 2.39, "Cl5": -0.6}}, {"state": "the surface with 1 Hf in place of its Cu atom, and 3 Cl adsorbed", "formula": "Cu₆₃HfO₃₂Cl₃", "other_starts_relaxed_by_dft_lie_higher_by_eV": [0.0, 0.0, 0.42, 0.46, 0.63, 0.63], "bonded_neighbours_Å": {"Hf96": "O92 1.96, O72 2.03, O73 2.08, O94 2.13, Cl99 2.40"}, "bonds_that_tie_it_to_the_surface_Å": {"Hf96": [1.96, 2.03, 2.08, 2.13]}, "ligands'_bonds_to_metal_atoms_Å": ["Cl: Cl97–Cu77 2.14, Cl97–Cu80 2.14", "Cl: Cl98–Cu78 2.09, Cl98–Cu89 2.40", "Cl: Cl99–Hf96 2.40"], "bader_charges_e": {"Hf96": 2.57, "Cl97": -0.5, "Cl98": -0.52, "Cl99": -0.68, "sum over the ligands": -1.7}, "gap_eV": {"r²SCAN+rVV10": 0.86, "HSE06-D3(BJ)": 1.96}, "band_edges_from_the_vacuum_eV": {"r²SCAN+rVV10": {"highest_filled": -5.64, "lowest_empty": -4.79}, "HSE06-D3(BJ)": {"highest_filled": -6.38, "lowest_empty": -4.42}}, "dipole_e_Å": -0.34, "positions_Å": "O72 2.73 5.43 12.42; O73 2.81 2.13 13.55; Cu77 -0.74 0.52 13.81; Cu78 -3.06 5.32 13.78; Cu80 0.09 2.63 14.94; Cu89 -0.63 4.97 14.13; O92 1.04 4.08 14.37; O94 5.05 3.76 13.90; Hf96 2.96 4.16 13.99; Cl97 -0.79 0.94 15.90; Cl98 -2.39 5.10 15.75; Cl99 3.41 5.68 15.78"}, {"state": "CuCl", "formula": "CuCl", "bonded_neighbours_Å": {"Cu1": "Cl2 2.02"}, "bader_charges_e": {"Cu1": 0.53, "Cl2": -0.53}, "homo_lumo_gap_eV": {"r²SCAN+rVV10": 2.47, "HSE06-D3(BJ)": 3.8}, "positions_Å": "Cu1 7.72 8.76 8.61; Cl2 8.28 7.24 7.40"}]}, "run_times": ["r²SCAN+rVV10 relaxation in our DFT code, with the learned potential PET-MAD choosing the steps, 8 runs (96 to 99 atoms): 60 to 150 s each on 16 vCPUs (AMD EPYC, Intel Xeon).", "r²SCAN+rVV10 single point in our DFT code, with a search for lower electronic states, 8 runs (96 to 99 atoms): 129 to 543 s each on 16 vCPUs (AMD EPYC, Intel Xeon, Intel Xeon 6975P-C).", "search for low forms with the learned potential PET-MAD and D3(BJ), 4 runs (96 to 99 atoms): 1,301 to 3,035 s each on 16 vCPUs (AMD EPYC, Intel Xeon).", "search for low forms with the learned potential PET-MAD and D3(BJ) (96 atoms): 1,733 s on 32 vCPUs (AMD EPYC).", "rev-vdW-DF2 single point in our DFT code, with a search for lower electronic states, 2 runs (96 to 99 atoms): 81 to 214 s each on 16 vCPUs (AMD EPYC, Intel Xeon).", "RPBE single point in our DFT code, with a search for lower electronic states, 2 runs (96 to 99 atoms): 65 to 99 s each on 16 vCPUs (AMD EPYC, Intel Xeon).", "HSE06-D3(BJ) single point in our DFT code, with a search for lower electronic states (96 atoms): 25 s on one H200.", "search for a molecule's low forms with the learned potential OrbMol-v2, 2 runs (2 to 5 atoms): 9 to 14 s each on 8 vCPUs (AMD EPYC, Intel Xeon).", "r²SCAN+rVV10 relaxation of a molecule in our DFT code, with the learned potential OrbMol-v2 choosing the steps, 2 runs (2 to 5 atoms): 15 to 17 s each on 16 vCPUs (AMD EPYC).", "r²SCAN+rVV10 single point of a molecule in our DFT code, with a search for lower electronic states, 2 runs (2 to 5 atoms): 41 to 54 s each on 8 vCPUs (AMD EPYC).", "rev-vdW-DF2 single point of a molecule in our DFT code, with a search for lower electronic states, 2 runs (2 to 5 atoms): 23 to 27 s each on 8 vCPUs (AMD EPYC).", "RPBE single point of a molecule in our DFT code, with a search for lower electronic states, 2 runs (2 to 5 atoms): 12 s each on 8 vCPUs (AMD EPYC).", "HSE06-D3(BJ) single point of a molecule in our DFT code, with a search for lower electronic states (5 atoms): 12 s on one H100.", "ωB97M-V single point of a molecule in our DFT code, with a search for lower electronic states (5 atoms): 16 s on one H200.", "HSE06-D3(BJ) single point in our DFT code, with a search for lower electronic states (99 atoms): 858 s on 16 vCPUs (Intel Xeon 6975P-C).", "HSE06-D3(BJ) single point of a molecule in our DFT code, with a search for lower electronic states (2 atoms): 31 s on 8 vCPUs (AMD EPYC).", "ωB97M-V single point of a molecule in our DFT code, with a search for lower electronic states (2 atoms): 79 s on 8 vCPUs (AMD EPYC)."]}